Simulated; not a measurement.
{"formula": "C8H6N2O5W", "space_group": "P-1", "property": "orbital make-up of the electronic states", "method": {"name": "r²SCAN+rVV10, with Löwdin's projections of the states", "program": "our DFT code", "known_error": "In our tests on 61 crystals, our DFT code and VASP agreed within 0.05 eV on a centre and 1 point on a share nine times in ten, but another choice of orbitals often changes a share by 10 to 60% of itself, and typically moves a centre by 0.1 eV, or by 0.3 for an early metal's d and 0.7 for a metal's p."}, "notes": ["Our DFT code projects the states on free atoms' orbitals, made orthogonal by Löwdin's method, and our own script averages over energy, so counts and shares are approximate.", "A shell's centre is the mean energy of the middle 80% of its filled states, over all its element's atoms, and its marks are the means around their 10% and 90% points. Its count includes its share of the bonds, so a formally empty shell has one too.", "Energies are from the valence-band top, and states are counted down to −12 eV. A shell may have gaps between its marks, so its centre is a mean and needn't be a level. Weight in a distant band can pull a mark far out, and the centre too.", "The shares of the highest filled and the lowest empty state are means over any states that are degenerate with them. Those within 0.3 eV can differ, since a flatter band nearby can outweigh that state.", "The rest of the states lies in shells that aren't named, such as most elements' outer s, or in no orbital, as between the atoms. Most metals' empty p shells aren't projected on, so their neighbours' counts and shares take in part of that weight.", "These states are calculated without spin–orbit coupling, which would split W 5d.", "The remaining notes are on the crystal's structure and ground state.", "In a crystal of molecules, the gap in r²SCAN+rVV10 was typically 35 to 45% narrower than by G₀W₀ in our tests."], "caution": "Some of these results are doubtful; see the notes after them.", "values": {"filled_shells": {"W 5d": {"electrons_per_atom": 5.1, "centre_eV": -2.12, "lower_mark_eV": -7.3, "upper_mark_eV": 0.0}, "C 2p": {"electrons_per_atom": 2.4, "centre_eV": -5.57, "lower_mark_eV": -8.3, "upper_mark_eV": -2.4}, "O 2p": {"electrons_per_atom": 4.4, "centre_eV": -6.34, "lower_mark_eV": -9.0, "upper_mark_eV": -3.5}, "N 2p": {"electrons_per_atom": 3.8, "centre_eV": -5.89, "lower_mark_eV": -11.1, "upper_mark_eV": -0.6}, "H 1s": {"electrons_per_atom": 0.6, "centre_eV": -6.74, "lower_mark_eV": -11.2, "upper_mark_eV": -2.7}}, "shares_within_0.3_eV_of_the_valence_band_top_percent": {"W 5d": 54, "O 2p": 24, "C 2p": 17, "N 2p": 3, "H 1s": 1, "the rest": 1}, "shares_within_0.3_eV_of_the_conduction_band_bottom_percent": {"C 2p": 65, "O 2p": 27, "H 1s": 1, "N 2p": 1, "the rest": 7}, "shares_of_the_highest_filled_state_percent": {"W 5d": 57, "O 2p": 23, "C 2p": 17, "N 2p": 2, "the rest": 1}, "shares_of_the_lowest_empty_state_percent": {"C 2p": 66, "O 2p": 26, "the rest": 8}}, "structure": {"cell": {"a": 6.53, "b": 8.466, "c": 9.895, "alpha": 96.81, "beta": 105.18, "gamma": 99.29}, "sites": [["W", "2i", 0.133, 0.1785, 0.2912], ["C", "2i", 0.0286, 0.0835, 0.7631], ["C", "2i", 0.0569, 0.7825, 0.8952], ["C", "2i", 0.0905, 0.7476, 0.6185], ["C", "2i", 0.0801, 0.3674, 0.7827], ["C", "2i", 0.2984, 0.4075, 0.3299], ["C", "2i", 0.2883, 0.3221, 0.8696], ["C", "2i", 0.305, 0.1348, 0.4823], ["C", "2i", 0.3566, 0.1207, 0.1966], ["O", "2i", 0.1687, 0.7545, 0.997], ["O", "2i", 0.2137, 0.6959, 0.5708], ["O", "2i", 0.3972, 0.5381, 0.3456], ["O", "2i", 0.4013, 0.1098, 0.5902], ["O", "2i", 0.4868, 0.0967, 0.1417], ["N", "2i", 0.0555, 0.7926, 0.2837], ["N", "2i", 0.2226, 0.1457, 0.8551], ["H", "2i", 0.002, 0.4332, 0.8497], ["H", "2i", 0.1083, 0.4391, 0.7022], ["H", "2i", 0.2118, 0.8053, 0.3396], ["H", "2i", 0.3303, 0.0758, 0.8881], ["H", "2i", 0.3363, 0.379, 0.9812], ["H", "2i", 0.4239, 0.3525, 0.8258]], "relaxed_in": "r²SCAN+rVV10", "starting_structure": "a measured one from the Crystallography Open Database"}, "ground_state": {"method": "r²SCAN+rVV10", "program": "our DFT code", "energy_above_hull_meV_per_atom": 375, "magnetic_order": "none"}, "notes_on_the_results": {"notes": ["What a shell has below the lowest energy that is counted, as in the 2s bands of N, O and F, is left out, so its count can be short. That limit may run through a band here, so the marks and centres of N 2p and H 1s may depend on it.", "The remaining notes are on the crystal's structure and ground state.", "Its volume ends 5% smaller than in the measured structure from which it began. The calculation leaves out thermal and zero-point expansion."]}, "run_times": {"this_property": ["Our DFT code, r²SCAN+rVV10 single point with density of states (44 atoms, 36 k-points, 378-point k-mesh for the density of states): 83 s on 16 vCPUs (AMD EPYC)."]}}